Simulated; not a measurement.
{"formula": "CsLuNiO3", "space_group": "Cmcm", "property": "Bader charges", "method": {"name": "r²SCAN+U (U = 2.4 eV on Ni), with Bader's analysis of the density", "program": "our DFT code", "known_error": "In our tests on over 100 crystals, our DFT code's and VASP's mean charges of an element differed by 0.01 e in the median, and by about 0.3 e at most, in perchlorates, where our DFT code's match a calculation with all the electrons."}, "notes": ["A Bader charge is not an oxidation state: in a salt it's usually smaller, and in an alloy it also counts how the atoms share the space.", "Our own script averages the atoms' charges, and gives any maximum of the density on a bond between two like atoms of a non-metal or metalloid to those atoms.", "The remaining notes are on the crystal's structure and ground state.", "In our tests on oxides of divalent Mn or Ni, the gap in r²SCAN with a U was mostly too narrow, by up to 1.8 eV.", "r²SCAN+U can choose the wrong magnetic order, or give one to a crystal that really has none."], "values": {"mean_charges_e": {"Cs": 0.84, "Lu": 2.16, "Ni": 1.12, "O": -1.37}, "mean_basin_volumes_Å3": {"Cs": 33.4, "Lu": 12.1, "Ni": 11.1, "O": 16.1}}, "structure": {"cell": {"a": 3.46, "b": 13.51, "c": 8.969}, "sites": [["Cs", "4c", 0, 0.2847, 0.25], ["Lu", "4a", 0, 0, 0], ["Ni", "4c", 0, 0.5619, 0.25], ["O", "4c", 0, 0.9812, 0.25], ["O", "8f", 0, 0.3983, 0.5445]], "relaxed_in": "r²SCAN+U (U = 2.4 eV on Ni)", "starting_structure": "a calculated one from the Open Quantum Materials Database"}, "ground_state": {"method": "r²SCAN+U", "program": "our DFT code", "energy_above_hull_meV_per_atom": 78, "magnetic_order": "antiferromagnetic"}, "run_times": {"this_property": ["Our DFT code, r²SCAN+U single point with Bader charges (24 atoms, 120 k-points, spin-polarised): 61 s on 16 vCPUs (Intel Xeon)."]}}